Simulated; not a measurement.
{"step": "a step that breaks N6–H286, Al194–O249 and O219–H287 and forms N6–H287 and O249–H286, which the search gave in place of N–H + H on an anion → bare N + H₂, in a cell of charge +1", "site": "a dangling bond on N, backed by three Al", "place": "1.1 Å into the Al₀.₂₅Ga₀.₇₅N from interface 2, the N face, (000-1), of Al₀.₂₅Ga₀.₇₅N under Al₂O₃", "stack": "Al₂O₃ on Al₀.₂₅Ga₀.₇₅N(0001)", "model": "The clean cell has 285 atoms and is 11.5 × 11.5 Å in the plane. It repeats 13 Å of Al₀.₂₅Ga₀.₇₅N and 11 Å of amorphous Al₂O₃, with no vacuum. The cell is a periodic stack of 13 Å of Al₀.₂₅Ga₀.₇₅N(0001), at GaN's r²SCAN lattice in the plane, and 11 Å of amorphous Al₂O₃, of about 3.2 g/cm³. The alloy's Al atoms lie at random, while its band edges are those of an ordered crystal. The channel's two faces have 12 N–Al, 10 Ga–O, 4 Al–O, 3 N–H and 1 Ga–H bonds. The film has just enough oxygen to close every shell. The learned potentials NEP89 and PET-MAD melted the film and cooled it over about 110 ps, with restraints that kept the faces' chosen bonds, the layers and a small dipole, and hindered its crystallising. It was chosen from several such quenches for a clean gap and a weak field in the channel, in r²SCAN, as Al₂O₃ on GaN(0001), whose elements were then changed. r²SCAN made and undid 24 defects in it, to let it settle, and relaxed its atoms and its period. A real interface has many local structures, and this is only one model. The disorder of so small a cell leaves a built-in field of about 0.6 V/nm in the film, in HSE06, which shifts its levels with depth. The Al₂O₃ has partly ordered, following the crystal, with its O in five planes, so it is no true glass, though its band edges are taken as the glass's.", "method": "Plane-wave PAW DFT in our DFT code, with waves that fade out about a cutoff of 510 eV and end at 561, the one k-point (¼, ¼, ¼) and 0.01 eV of Gaussian smearing. A model of springs sketched routes for this step, with its possible partners and the sides from which they meet. PET-MAD and another learned potential followed those, and proposed 4 routes. The meta-GGA r²SCAN took a single point at each one's top, and relaxed the ends of each, with all atoms free in a fixed lattice. It ran a climbing-image nudged elastic band of five inner images on 2 of them, and the one with about the lowest top is given, with a preference for the named bonds and for low ends. The screened hybrid HSE06 then relaxed that route's ends and band again. The values in the double range-separated hybrid HISS are single points on HSE06's structures. A charge's periodic images are removed by this study's own solution of Komsa and Pasquarello's model for layered dielectrics. A band edge is the bulk's in the same functional, lined up by the potential in its layer. Every functional's start, top and end were solved with a search for lower electronic states. This is one step at one site of one model, and another mechanism can be lower. The energies have no vibrations, tunnelling or temperature.", "known_errors": "Against 10 measured activation energies of H₂'s reaction with dangling bonds and of the H's loss, with zero-point terms, HSE06 was 0.35 eV off on average (16% of their size). That missed our marks, but beat predicting no change between like cases. The others' mean misses were: HISS 0.36 eV (17%), r²SCAN 0.39 eV (18%). At the Si and Ge of a channel, its barriers counted from H₂ in the gas were on average 0.33 eV too low (21%), and its energies to free an H atom 0.48 eV too high (18%). Some of the measured barriers count from H₂ dissolved in the oxide, which could move that first error by 0.1 eV (6%) either way. Those are all in Si, SiGe, SiC or SiO₂, and no other material's, passivant's or step's energy was checked. This stack's HSE06 barrier for holes from Al₀.₂₅Ga₀.₇₅N into amorphous Al₂O₃, at its (0001) face, is 0.77 eV (77%) under the median of 2 laboratories' measurements. This stack's HSE06 barrier for electrons from Al₀.₂₅Ga₀.₇₅N into amorphous Al₂O₃, at its (0001) face, is 0.64 eV (30%) under one laboratory's measurement. In 162 cases drawn at random, a wider search from another seed found a top over 0.1 eV lower in r²SCAN for 11, by up to 1.05 eV (65% of its barrier). In 124 cases, VASP's r²SCAN barrier on the same structures differed by 0.01 eV on average (0.9%). A site alone was relaxed once from the clean stack's structure, with no search for lower forms. ", "notes": ["The path was begun for the named step, so a more direct one between these ends can be much lower.", "In HSE06 and r²SCAN the step between the relaxed ends differs from its name, as O249–H286 also forms and H286–H287 is parted at both ends."], "conventions": "The reaction energy is the end's less the start's. Each is this route's own local minimum, with the reactants or the products side by side, and their lowest form can lie well under it. Atoms keep their numbers in the clean stack, but for added ones and the site's own H, which follow those, and z runs across the layers. Each near atom is given in one periodic image, so a bond may cross the cell's edge. An IAO charge is an atom's charge in our DFT code's intrinsic atomic orbitals. This thin cell's gap is wider than the bulk's, so it can hold a carrier on atoms that it would leave in a thick layer.", "bonds_in_HSE06": {"broken": ["N6–H286", "Al194–O249", "O219–H287"], "formed": ["N6–H287", "O249–H286"]}, "barrier_eV": {"HSE06": 2.02, "HISS": 2.07, "r²SCAN": 1.98}, "reverse_barrier_eV": {"HSE06": 1.08, "HISS": 1.18, "r²SCAN": 1.05}, "reaction_energy_eV": {"HSE06": 0.93, "HISS": 0.89, "r²SCAN": 0.93}, "eV over the neutral dangling bond alone, H₂ in the gas and a hole at the valence edge of Al₀.₂₅Ga₀.₇₅N": {"start": {"HSE06": -5.16, "HISS": -5.59, "r²SCAN": -4.38}, "top": {"HSE06": -3.14, "HISS": -3.52, "r²SCAN": -2.4}, "end": {"HSE06": -4.22, "HISS": -4.7, "r²SCAN": -3.45}}, "agreement_of_the_functionals": {"spread_of_the_barrier": "0.09 eV, or 4% of HSE06's barrier", "all_give_the_reaction_energy_one_sign": true}, "paths": {"HSE06": {"distance_along_it_angstrom": [0.0, 1.31, 2.66, 3.64, 4.65, 5.41, 6.27], "uncorrected_energy_eV": [0.0, 0.28, 0.9, 1.87, 2.04, 1.09, 0.95], "lengths_angstrom": {"N6–H286": [1.02, 1.02, 1.03, 1.04, 1.17, 2.02, 2.66], "N6–H287": [4.22, 3.0, 1.87, 1.05, 1.03, 1.02, 1.02], "Al194–O249": [2.0, 2.02, 2.0, 2.06, 2.59, 2.62, 2.51], "O219–H287": [0.97, 0.96, 1.0, 2.0, 2.58, 2.68, 2.72], "O249–H286": [2.49, 2.46, 2.38, 2.06, 1.45, 0.97, 0.97], "H286–H287": [3.42, 2.2, 1.72, 1.47, 1.45, 1.57, 1.81]}}, "r²SCAN": {"distance_along_it_angstrom": [0.0, 1.42, 2.6, 3.53, 4.57, 5.26, 6.2], "uncorrected_energy_eV": [0.0, 0.33, 0.83, 1.79, 2.0, 1.12, 0.94], "lengths_angstrom": {"N6–H286": [1.03, 1.02, 1.03, 1.03, 1.18, 1.97, 2.66], "N6–H287": [4.22, 2.87, 1.92, 1.06, 1.03, 1.03, 1.02], "Al194–O249": [1.99, 2.02, 2.0, 2.04, 2.55, 2.62, 2.49], "O219–H287": [0.97, 0.97, 1.0, 1.93, 2.5, 2.62, 2.7], "O249–H286": [2.49, 2.44, 2.37, 2.13, 1.46, 0.97, 0.97], "H286–H287": [3.41, 2.09, 1.73, 1.48, 1.45, 1.57, 1.8]}}}, "hydrogen's_vibrations_in_r²SCAN": {"moving_atoms_with_all_others_held": ["H286", "H287"], "harmonic_modes_per_cm": {"start": [576, 901, 942, 981, 3279, 3536], "top": [495, 802, 844, 1263, 1685, 3178], "end": [595, 734, 891, 992, 3354, 3569]}, "note": "The top's unstable mode needs atoms that are held here, so it isn't among these, and the top's zero-point term keeps a mode too many.", "zero_point_energy_to_add_eV": {"barrier": {"H": -0.121, "D": -0.085}, "reverse_barrier": {"H": -0.116, "D": -0.082}, "reaction_energy": {"H": -0.005, "D": -0.003}}}, "rates": {"about": "Estimates as (kT/h) exp(−barrier/kT), with any zero-point term above, and with no entropy or tunnelling. They are for atoms that already lie as at that end, so the supply of a reactant isn't in them. A barrier under 0.15 eV has none, nor has a path with no top between its ends, or an end that is held or that lies over a dip. The isotope ratio is from the harmonic partition functions of the modes above. An error of 0.1 eV is a factor of 18 at 125 °C, and of 6 at 400 °C.", "forward at 125 °C": {"log10_per_second": {"HSE06": -11.1, "HISS": -11.8, "r²SCAN": -10.6}, "spread_in_decades": 1.2, "rate_over_that_with_D_for_every_moving_H": 2.7}, "forward at 400 °C": {"log10_per_second": {"HSE06": -1.1, "HISS": -1.4, "r²SCAN": -0.8}, "spread_in_decades": 0.6, "rate_over_that_with_D_for_every_moving_H": 1.7}, "reverse at 125 °C": {"log10_per_second": {"HSE06": 0.7, "HISS": -0.5, "r²SCAN": 1.1}, "spread_in_decades": 1.6, "rate_over_that_with_D_for_every_moving_H": 2.7}, "reverse at 400 °C": {"log10_per_second": {"HSE06": 5.9, "HISS": 5.2, "r²SCAN": 6.2}, "spread_in_decades": 1.0, "rate_over_that_with_D_for_every_moving_H": 1.7}}, "electrons_in_HSE06": {"gap of Al₀.₂₅Ga₀.₇₅N, eV": 3.71, "start": {"iao_charges": {"H286": 0.3, "H287": 0.41, "N6": -0.98, "O219": -0.77}}, "top": {"iao_charges": {"H286": 0.34, "H287": 0.32, "N6": -0.9, "O219": -0.95}}, "end": {"iao_charges": {"H286": 0.41, "H287": 0.28, "N6": -0.96, "O219": -0.95}}}, "ends_in_HSE06": {"start": [{"atom": "H286", "bonds_angstrom": {"N6": 1.023}}, {"atom": "H287", "bonds_angstrom": {"O219": 0.968}}, {"atom": "N6", "bonds_angstrom": {"H286": 1.023, "Al24": 1.917, "Al20": 1.92, "Al27": 1.932}, "bond_angles_degrees": [103.9, 105.6, 107.0, 112.6, 113.0, 113.7]}, {"atom": "O219", "bonds_angstrom": {"H287": 0.968, "Al179": 1.836, "Al202": 1.892}, "bond_angles_degrees": [107.2, 109.9, 135.3]}], "end": [{"atom": "H286", "bonds_angstrom": {"O249": 0.965}}, {"atom": "H287", "bonds_angstrom": {"N6": 1.017}}, {"atom": "N6", "bonds_angstrom": {"H287": 1.017, "Al24": 1.922, "Al20": 1.928, "Al27": 1.931}, "bond_angles_degrees": [98.4, 106.9, 108.3, 113.2, 113.4, 114.9]}, {"atom": "O219", "bonds_angstrom": {"Al179": 1.723, "Al202": 1.737}, "bond_angles_degrees": [135.8]}]}, "near_atoms_in_HSE06_angstrom": {"start": {"H287": [0.19, 1.84, -2.62], "N6": [-0.45, -0.21, 1.02], "H286": [-0.42, -0.27, 0.0], "Al24": [1.3, 0.34, 1.59], "O216": [1.02, -1.7, -1.33], "O219": [0.11, 2.06, -1.68], "O249": [-2.23, -0.85, -1.62], "Al20": [-1.81, 1.08, 1.42], "Al27": [-0.88, -2.01, 1.57], "N10": [1.73, 2.03, 0.86], "Al179": [1.81, 2.13, -0.99], "O210": [2.63, 0.6, -1.52], "N7": [-1.38, 2.79, 0.68], "Al202": [-1.51, 2.99, -1.36], "Al222": [-2.54, -2.46, -0.91], "N39": [1.25, 0.31, 3.46], "Al188": [-3.48, 0.45, -1.26], "O229": [-0.31, -0.67, -3.72], "N35": [-1.82, 1.03, 3.36], "N42": [-0.89, -1.95, 3.45], "Al194": [-2.14, -0.83, -3.62], "O221": [-3.26, 0.6, -3.34], "O285": [2.27, 3.85, -1.33], "O258": [1.76, 1.21, -4.11], "Al247": [0.52, 0.32, -4.93], "O265": [-1.79, 3.22, -3.24], "O198": [-0.85, 4.75, -1.36]}, "top, those over 0.1 Å from the start": {"H287": [0.0, 0.0, 0.0], "N6": [-0.62, -0.24, 0.78], "H286": [-1.36, -0.5, -0.09], "Al24": [1.39, 0.38, 1.62], "O219": [0.04, 2.05, -1.56], "O249": [-2.16, -0.81, -1.26], "Al20": [-1.88, 1.16, 1.44], "Al179": [1.67, 2.12, -1.06], "Al202": [-1.44, 2.94, -1.41], "Al194": [-2.14, -0.82, -3.85], "O221": [-3.18, 0.54, -3.32], "O258": [1.84, 1.18, -4.17]}, "end, those over 0.1 Å from the start": {"H287": [-0.31, -0.19, 0.07], "H286": [-1.25, -0.48, -1.44], "O219": [0.01, 1.97, -1.55], "O249": [-2.15, -0.84, -1.42], "Al179": [1.64, 2.1, -1.03], "Al202": [-1.43, 2.93, -1.39], "Al222": [-2.54, -2.55, -0.82], "Al188": [-3.54, 0.51, -1.2], "Al194": [-2.21, -0.85, -3.93]}}, "other_routes_in_r²SCAN": ["Its top lies 0.24 eV over the given one's, and in it O219–H286 also forms and H286–H287 doesn't change as named."], "run_times": ["r²SCAN relaxation in our DFT code (285 atoms): 55 s on 16 vCPUs (AMD EPYC).", "r²SCAN single point with a search for lower states in our DFT code, 5 runs (284 to 286 atoms): 111 to 489 s each on 16 vCPUs (AMD EPYC, Intel Xeon).", "sketches of the reaction's routes from a model of springs: 5 s on 2 vCPUs (AMD EPYC).", "searches for saddles and their ends with a learned potential, and not DFT (286 atoms): 62 s on one shared H100.", "r²SCAN single point in our DFT code, 4 runs (286 atoms): 36 to 91 s each on 16 vCPUs (AMD EPYC, Intel Xeon).", "r²SCAN relaxation of a reaction's end in our DFT code, 9 runs (284 to 286 atoms): 59 to 251 s each on 16 vCPUs (AMD EPYC, Intel Xeon).", "search of the reaction's routes with the learned potential PET-MAD (286 atoms): 1,091 s on 16 vCPUs (AMD EPYC).", "r²SCAN elastic band in our DFT code, 2 runs (286 atoms): 890 to 2,167 s each on 16 vCPUs (Intel Xeon).", "HSE06 relaxation in our DFT code (285 atoms): 322 s on 16 vCPUs (AMD EPYC).", "HSE06 single point with a search for lower states in our DFT code, 5 runs (284 to 286 atoms): 33 to 42 s each on one H200.", "HSE06 relaxation of a reaction's end in our DFT code, 3 runs (284 to 286 atoms): 13 to 22 s each on one H200.", "HSE06 elastic band in our DFT code (286 atoms): 119 s on one H200.", "HISS single point with a search for lower states in our DFT code, 5 runs (284 to 286 atoms): 47 to 59 s each on one H200.", "r²SCAN displacements of hydrogen in our DFT code, 3 runs (286 atoms): 277 to 327 s each on 16 vCPUs (AMD EPYC)."]}